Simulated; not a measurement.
{"formula": "Ti5Fe4Ga", "space_group": "P4/mmm", "property": "electric field gradients and quadrupole couplings", "method": {"name": "r²SCAN", "program": "dft", "known_error": "In our tests on 74 crystals, none a known magnet or with a U, 83 quadrupole couplings lay typically 10% from the measured ones, but small ones can be far off, and in four salts with nearly degenerate d orbitals Fe's Mössbauer splittings were mostly 1.6 to 3 times too large."}, "notes": ["The gradients are for atoms at rest. Vzz is the tensor's principal value of largest size. A coupling is the size of eQVzz/h, for the isotope's tabulated quadrupole moment Q (Stone, IAEA, INDC(NDS)-0833, 2021). A site's number counts its element's sites in the structure's order.", "The gradients are those of the magnetic state, whose order, uneven filling of the orbitals or slight distortion can give a site a gradient or an asymmetry that the structure's symmetry forbids. Where it makes a site's atoms differ, the largest is given. An NQR line leaves out the hyperfine field of that order, which would split it.", "The remaining notes are on the crystal's structure and ground state.", "r²SCAN puts the magnetic metals Cr, Fe and Co too low in energy beside many of their compounds, so one that has been made can seem unstable, most of all where that element is among its competing phases.", "r²SCAN can give a metal moments that are too large, or that the real one lacks, and can choose the wrong order."], "caution": "The crystal's structure or ground state is in some doubt; see the notes after the results.", "values": {"sites": {"Ti1": {"Vzz_1e21_V_per_m2": 0.05, "asymmetry": 0.0, "isotope": "49Ti", "quadrupole_coupling_size_MHz": 0.309, "highest_NQR_line_MHz": 0.066}, "Ti2": {"Vzz_1e21_V_per_m2": -0.42, "asymmetry": 0.0, "isotope": "49Ti", "quadrupole_coupling_size_MHz": 2.52, "highest_NQR_line_MHz": 0.54}, "Ti3": {"Vzz_1e21_V_per_m2": 1.03, "asymmetry": 0.0, "isotope": "49Ti", "quadrupole_coupling_size_MHz": 6.14, "highest_NQR_line_MHz": 1.32}, "Fe1": {"Vzz_1e21_V_per_m2": -0.05, "asymmetry": 0.0}, "Fe2": {"Vzz_1e21_V_per_m2": 0.57, "asymmetry": 0.0}, "Ga": {"Vzz_1e21_V_per_m2": -2.91, "asymmetry": 0.0, "Vzz_axis": "along c (towards a neighbouring Fe)", "isotope": "69Ga", "quadrupole_coupling_size_MHz": 12.0, "highest_NQR_line_MHz": 6.02}}}, "structure": {"cell": {"a": 3.038, "c": 15.09}, "sites": [["Ti", "1a", 0, 0, 0], ["Ti", "2g", 0, 0, 0.1966], ["Ti", "2g", 0, 0, 0.389], ["Fe", "2h", 0.5, 0.5, 0.0991], ["Fe", "2h", 0.5, 0.5, 0.2997], ["Ga", "1d", 0.5, 0.5, 0.5]], "relaxed_in": "r²SCAN", "starting_structure": "a calculated one from the Alexandria database"}, "ground_state": {"method": "r²SCAN", "program": "dft", "energy_above_hull_meV_per_atom": 26, "magnetic_order": "ferrimagnetic", "kind_of_order_is_decided_in_this_method": false}, "notes_on_the_results": {"notes": ["By Löwdin's projections, Ga's p orbital along the axis of Vzz holds 1.02 electrons, and the two across it 0.86 each on average. These counts move charge from anions to cations, so they compare only between sites with like neighbours, and to about 0.03 electron. In our tests an imbalance of under 0.2 electron followed the gradient poorly.", "At Ti1, Ti2, Ti3, Fe1 and Fe2, a coarser mesh of k-points may change the gradient by up to a quarter, or by 0.04 × 10²¹ V/m² where it is small.", "The remaining notes are on the crystal's structure and ground state.", "The magnetic order is undecided, since the lowest states are too close to rank with confidence."]}, "run_times": {"this_property": ["r²SCAN single point with electric field gradients, 2 runs (10 atoms, spin-polarised): 86 s (1,350 k-points) and 1.7 min (2,888 k-points) on 16 vCPUs (AMD EPYC).", "r²SCAN single point (10 atoms, 676 k-points, spin-polarised): 35 s on 16 vCPUs (AMD EPYC).", "Together these used 59 vCPU-minutes."]}}